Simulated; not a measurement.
{"film": "amorphous InGaZnO₄ of low density (4.75 g/cm³)", "defect": "one added H", "series": "Added H atoms in amorphous InGaZnO₄ of low density (4.75 g/cm³), from site to site", "method": "Plane-wave PAW DFT in our DFT code, at the one k-point (¼, ¼, ¼) and at the film's own fixed lattice. r²SCAN found the structures, with the middle of a smooth cutoff at 330 eV in the searches and then at 540 eV. HSE06, DD-PBE0 and HISS are single points at those structures, at 510 eV. DD-PBE0 has 1/ε∞ = 0.337 of exact exchange, by the film's calculated ε∞, and HISS is a double range-separated hybrid. An even number of electrons was relaxed without spin, and then tested for a lower magnetic state in r²SCAN, but in the hybrids only at saddles with a narrow gap. \"HSE06, relaxed\" is no single point, but has each structure converged again in HSE06. At each charge DFT relaxed starting structures about the site, and for a full shell that stayed there a learned potential proposed more. The lowest form at the site was taken, which needn't be the lowest in the cell. Where hops were searched, it then settled, step by step, into any lower minimum that it reaches with its electrons kept, either over less than 0.2 eV or, if that minimum is no hop away, by a way no higher than its lowest hop. Values are for the settled form unless they say otherwise. H was searched throughout one sphere, of radius 3.5 Å about an O, so its forms lie at different places. At +1 it's a hydroxyl. At −1 it was searched as H⁻ on metal, and separately as a hydroxyl beside two electrons that metals trap within 4.2 Å of the H, and a level takes the lower of those in each method unless it says otherwise. That second search mostly began by drawing two metals together as the O between them made way. It had no learned potential, hops or settling, so how fast its form arises is unknown, and charge 0 wasn't started from it. A hop moves an O or H by over 1.5 Å to another site, or changes what an H is bonded to. It keeps any trapped electrons at every minimum and saddle on its way, and in r²SCAN has a barrier back of at least 0.15 eV. Its barrier is r²SCAN's highest saddle over the start, with no zero-point energy or correction for images. Where it has several, those within 0.1 eV of that one were tested too, and some lower ones, as where its prefactor is large. Its rate adds the waiting time over any of them that lengthens the wait by a quarter or more in some method. An untested one may still be the slowest. A rate is along that one way, and counts no time in any minimum but the start. A hop's end may fall further. A single hop may be undone, so these aren't the activation energies of diffusion. Climbing-image nudged elastic bands (NEBs) ran towards the likeliest neighbouring minima. A saddle was sought at each hump, and any that converged was relaxed down both sides, until saddles, or NEBs with no hump, joined the two ends, or a few rounds had run. The lowest hops found are given, with each sort of end in turn. Rates are from harmonic transition-state theory with quantum modes and no thermal expansion, times Skodje and Truhlar's tunnelling factor for a parabolic barrier. A prefactor is one saddle's rate divided by exp(−barrier/kT), so it includes the zero-point energy, which the barrier leaves out. Every method's rate has r²SCAN's prefactor, in which any other mode within 15 cm⁻¹ of zero counts as 15. The modes are the whole cell's, at the lower cutoff. Structures and charges are r²SCAN's. In, Ga and Zn count as bonded to O within 2.65, 2.35 and 2.5 Å, and to H within 2.45, 2.2 and 2.25. A bond to O is broken or made if it passes that by 0.15 Å on both sides. Coordinates are in Å from the O, the vacant site, the H or the middle of two H.", "film's_making": "The film is modelled by 8 cubic, periodic and stoichiometric cells of 168 atoms, with no surface and no hydrogen of their own. A learned potential cooled each from a melt, at 10 K/ps from 1,900 to 700 K, in a swollen box that it then released, which left it less dense, with wider voids. r²SCAN relaxed the cells to zero pressure, though a cube keeps a shear stress of about 1 GPa, and aged them: it put a vacancy (neutral, and +2) or a proton at each O, or a hydride beside each metal atom, relaxed, undid that and relaxed again, and kept any form that was over 0.04 eV lower with no O–O or metal–metal bond. A wider search can still find lower ones. A sputtered or ALD film isn't made so, and its structure may differ.", "known_errors": "At 34 sites r²SCAN's search was repeated with twice the effort and another seed. Of their 50 lowest barriers, 37 stayed within 0.05 eV. The rest moved by a median of 24%, and three several-fold, mostly as the defect began in another form. At the full cutoff and with opposite finite differences, 12 hops' r²SCAN prefactors moved by 0.08 of a decade (root mean square; 20%), but the harmonic approximation itself wasn't tested. Converged again in cells eight times as large, in r²SCAN at the lower cutoff, 61 barriers moved by 0.10 eV (root mean square; 12% of their mean), and most where the defect rearranges the film widely. Nine more had saddles whose filled level lay over r²SCAN's conduction edge or within 0.3 eV of it, and at least four of those ionised. Even with their electrons kept at the defect, the nine fell by 25% on average (17% in HSE06 at those structures), and two by over 75%. At the same structures, 31 r²SCAN barriers differed in VASP by 0.05 eV (root mean square; 6%). Against the RPA at the same structures, 36 barriers of defects with H were on average 12% lower in r²SCAN, and 7 to 8% in HSE06 and DD-PBE0, while HISS's scattered by 12%. For 24 of bare vacancies, the root mean square difference was 5% in HSE06 and DD-PBE0, 10% in r²SCAN and 14% in HISS. ", "lab_check": "We found no measurement of single hops in a film, or of H⁻'s, so only H⁺'s long-range diffusion was tested. For H⁺ in crystalline In₂O₃, HSE06's diffusivity at 450 °C was 6 times the measured one, within our bar of 30 times, but its activation energy was 44% (0.21 eV) too high, which misses our bar of 25%. In amorphous InGaZnO₄, HSE06's diffusivity (a geometric mean of eight cells) was off from four measured ones by a factor of 12 (from the logarithms' root mean square), within the bar of 30, being about 12 times too low at 100 °C and 19 times too high at 400. Its activation energy was 54% (0.44 eV) over the slope through those four, which misses the bar of 25%, and the other methods' were 46 to 68% over. The search was widened after the first comparison, in which HSE06 had a factor of 14 and 61%. The four are from one study, by way of a later paper's figure, of films rich in H whose ratio we took to be 1:1:1, and don't lie on one line: deuterium's slope up to 200 °C is 0.89 eV, and H's from 300 °C is 1.29. In crystalline ZnO, where we set no bar as measured slopes disagree, HSE06's diffusivity at 300 °C was about 85 times two measured ones, which traps may lower. Models of films' anneals and transistors' drift that were built on like calculations have missed their tests against measurements.", "cell": {"atoms": "In24 Ga24 Zn24 O96", "side_Å": 13.71, "film's_density_g/cm³": 4.75}, "site": "cell 4, site 97, an O that was chosen at random, apart from its cell's others", "charges": [{"charge": "+1", "start": {"hydrogen_is": "a hydroxyl", "hydrogen": [{"nearest_O_Å": 1.003, "next_O_Å": 1.65, "between_those_O_Å": 2.61, "nearest_O's_metals": "Ga at 1.87 Å (4 O), In at 2.12 Å (5 O)", "Bader_charge_e": 0.64}]}, "search": "23 relaxations at neighbouring places, 37 NEBs and 47 saddles", "hops": [{"hop": "the proton moves to another O", "saddles_on_the_way": 1, "H_moves_Å": [1.82], "film's_change": {"furthest_move": "Zn by 2.19 Å", "move_over_0.5_Å": "1 Zn", "bonds_broken": "1 In–O and 3 Zn–O", "bonds_made": "2 Zn–O"}, "saddle": {"its_unstable_mode_moves_most": "H", "hydrogen": [{"nearest_O_Å": 1.149, "next_O_Å": 1.3, "between_those_O_Å": 2.43, "nearest_O's_metals": "Ga at 1.88 Å (4 O), Zn at 1.91 Å (3 O), Zn at 2.13 Å (4 O)", "Bader_charge_e": 0.62}], "atoms_within_3.5_Å_of_the_moving_H_xyz": "H 0.00 0.00 0.00; O -0.25 0.61 0.94; O 0.19 -0.97 -0.85; Zn 0.64 -2.09 0.75; Ga -1.77 -0.32 1.54; Zn -1.74 -1.09 -1.48; Zn -0.37 2.47 0.53; O 0.62 2.19 -1.19; Zn 1.63 0.46 1.93; O -2.80 -0.31 0.03; O -1.14 -2.10 1.64; In 0.71 0.71 -2.73; O 1.71 -1.38 2.19; O 2.87 1.23 0.63; O -1.24 0.08 -2.98; Zn 1.26 -2.40 -1.94; Ga 2.15 2.67 -0.28", "imaginary_wavenumber_cm⁻¹": 475}, "end": {"hydrogen_is": "a hydroxyl", "hydrogen": [{"nearest_O_Å": 0.991, "next_O_Å": 1.73, "between_those_O_Å": 2.62, "nearest_O's_metals": "Zn at 2.01 Å (4 O), Zn at 2.05 Å (5 O), Zn at 2.09 Å (4 O)", "Bader_charge_e": 0.61}]}, "end_over_the_start_eV": {"r²SCAN": 1.53, "HSE06": 1.43, "DD-PBE0": 1.51, "HISS": 1.56, "HSE06, relaxed": 1.43}, "barrier_eV": {"r²SCAN": 1.75, "HSE06": 1.71, "DD-PBE0": 1.84, "HISS": 1.92, "HSE06, relaxed": 1.7}, "barrier's_range_across_methods": {"eV": 0.22, "percent_of_their_mean": 12}, "zero-point_change_eV": -0.15, "rates": {"100 °C": {"prefactor_THz": 3000.0, "log10_of_the_rate_per_second": {"r²SCAN": -8.1, "HSE06": -7.7, "DD-PBE0": -9.3, "HISS": -10.5, "HSE06, relaxed": -7.5}, "range_in_decades": 2.9, "H's_rate_over_D's": 2.8}, "250 °C": {"prefactor_THz": 1000.0, "log10_of_the_rate_per_second": {"r²SCAN": -1.8, "HSE06": -1.5, "DD-PBE0": -2.7, "HISS": -3.5, "HSE06, relaxed": -1.4}, "range_in_decades": 2.1, "H's_rate_over_D's": 2.1}, "400 °C": {"prefactor_THz": 600.0, "log10_of_the_rate_per_second": {"r²SCAN": 1.7, "HSE06": 1.9, "DD-PBE0": 1.0, "HISS": 0.4, "HSE06, relaxed": 2.0}, "range_in_decades": 1.6, "H's_rate_over_D's": 1.8}}}, {"hop": "the proton moves to another O", "saddles_on_the_way": 3, "at_the_highest": "a rearrangement on the way", "H_moves_Å": [3.13], "film's_change": {"furthest_move": "Zn by 3.66 Å", "move_over_0.5_Å": "3 Zn, 6 O and 1 In", "bonds_broken": "1 In–O and 5 Zn–O", "bonds_made": "1 In–O and 4 Zn–O"}, "saddle": {"its_unstable_mode_moves_most": "Zn", "hydrogen": [{"nearest_O_Å": 0.993, "next_O_Å": 1.98, "between_those_O_Å": 2.64, "nearest_O's_metals": "Ga at 1.96 Å (4 O), Zn at 2.18 Å (3 O), In at 2.34 Å (5 O)", "Bader_charge_e": 0.61}], "atoms_within_3.5_Å_of_the_moving_H_xyz": "H 0.00 0.00 0.00; O 0.00 0.88 -0.47; O -0.65 -0.19 1.86; O -0.17 -1.93 -0.57; Zn -1.69 1.04 0.89; Ga 1.53 1.67 0.45; In 0.29 -0.47 -2.36; O 2.34 0.21 1.22; Zn 1.13 -0.50 2.62; Zn 0.22 -2.77 1.14; Zn -2.13 -1.95 -0.96; O -2.99 -0.58 0.58; O -1.71 -0.79 -2.51; Ga -2.11 -1.23 2.20; O 0.80 2.73 1.76", "imaginary_wavenumber_cm⁻¹": 81}, "end": {"hydrogen_is": "a hydroxyl", "hydrogen": [{"nearest_O_Å": 0.983, "next_O_Å": 1.9, "between_those_O_Å": 2.89, "nearest_O's_metals": "Zn at 1.94 Å (3 O), Ga at 1.94 Å (4 O)", "Bader_charge_e": 0.61}]}, "end_over_the_start_eV": {"r²SCAN": 1.25, "HSE06": 1.16, "DD-PBE0": 1.23, "HISS": 1.27, "HSE06, relaxed": 1.15}, "barrier_eV": {"r²SCAN": 2.76, "HSE06": 2.73, "DD-PBE0": 2.87, "HISS": 2.98, "HSE06, relaxed": 2.73}, "barrier's_range_across_methods": {"eV": 0.26, "percent_of_their_mean": 9}, "zero-point_change_eV": -0.07, "rates": {"100 °C": {"prefactor_THz": 830.0, "log10_of_the_rate_per_second": {"r²SCAN": -22.3, "HSE06": -22.0, "DD-PBE0": -23.8, "HISS": -25.4, "HSE06, relaxed": -21.9}, "range_in_decades": 3.5, "H's_rate_over_D's": 0.9}, "250 °C": {"prefactor_THz": 720.0, "log10_of_the_rate_per_second": {"r²SCAN": -11.7, "HSE06": -11.5, "DD-PBE0": -12.8, "HISS": -13.9, "HSE06, relaxed": -11.4}, "range_in_decades": 2.5, "H's_rate_over_D's": 0.9}, "400 °C": {"prefactor_THz": 690.0, "log10_of_the_rate_per_second": {"r²SCAN": -5.8, "HSE06": -5.6, "DD-PBE0": -6.6, "HISS": -7.5, "HSE06, relaxed": -5.6}, "range_in_decades": 1.9, "H's_rate_over_D's": 0.9}}}], "notes": ["The search ended while the defect was still finding lower forms, so few of this one's hops were tried."]}, {"charge": "−1", "start": {"hydrogen_is": "H on metal", "hydrogen": [{"nearest_O_Å": 2.831, "its_metals": "In at 1.74 Å (4 O)", "Bader_charge_e": -0.36}]}, "search": "40 relaxations at neighbouring places, 17 NEBs and 22 saddles", "ionising": "It can give electrons to the conduction band, as it becomes a hydroxyl. In r²SCAN the lowest such way found has its top 1.15 eV over the start. That is only an upper bound, and has no rate, since the band lies well over its true edge at this k-point.", "hops": [{"hop": "from H on metal to a hydroxyl", "saddles_on_the_way": 2, "H_moves_Å": [2.57], "film's_change": {"furthest_move": "In by 1.39 Å", "move_over_0.5_Å": "1 In, 1 Zn and 1 O", "bonds_broken": "2 In–O and 1 Zn–O", "bonds_made": "1 Zn–O"}, "saddle": {"its_unstable_mode_moves_most": "H", "hydrogen": [{"nearest_O_Å": 1.536, "its_metals": "In at 1.75 Å (3 O)", "Bader_charge_e": -0.02}], "atoms_within_3.5_Å_of_the_moving_H_xyz": "H 0.00 0.00 0.00; O -0.97 -0.53 1.07; In 1.71 0.39 -0.04; In -2.20 -1.05 -0.54; Zn 0.37 -0.06 2.54; O 1.64 1.22 1.95; O 2.43 -1.73 0.21; O -0.85 -2.40 -1.64; O -2.73 0.36 -1.85; Zn -1.35 -2.06 2.27; O 0.57 -2.10 2.68", "imaginary_wavenumber_cm⁻¹": 905}, "end": {"hydrogen_is": "a hydroxyl", "hydrogen": [{"nearest_O_Å": 1.002, "next_O_Å": 1.71, "between_those_O_Å": 2.7, "nearest_O's_metals": "Zn at 2.05 Å (4 O), In at 2.11 Å (5 O)", "Bader_charge_e": 0.62}], "trapped_electrons": {"of_the_highest_filled_level": "In with 2 O has 53% (and gains 1.04 e)"}}, "end_over_the_start_eV": {"r²SCAN": -0.2, "HSE06": -0.42, "DD-PBE0": -0.32, "HISS": -0.24, "HSE06, relaxed": -0.44}, "barrier_eV": {"r²SCAN": 1.08, "HSE06": 1.07, "DD-PBE0": 1.15, "HISS": 1.22, "HSE06, relaxed": 1.06}, "barrier's_range_across_methods": {"eV": 0.16, "percent_of_their_mean": 14}, "zero-point_change_eV": -0.03, "rates": {"100 °C": {"prefactor_THz": 77.0, "log10_of_the_rate_per_second": {"r²SCAN": -0.7, "HSE06": -0.5, "DD-PBE0": -1.6, "HISS": -2.5, "HSE06, relaxed": -0.4}, "range_in_decades": 2.1, "H's_rate_over_D's": 2.1}, "250 °C": {"prefactor_THz": 52.0, "log10_of_the_rate_per_second": {"r²SCAN": 3.3, "HSE06": 3.4, "DD-PBE0": 2.7, "HISS": 2.0, "HSE06, relaxed": 3.5}, "range_in_decades": 1.5, "H's_rate_over_D's": 1.7}, "400 °C": {"prefactor_THz": 44.0, "log10_of_the_rate_per_second": {"r²SCAN": 5.5, "HSE06": 5.6, "DD-PBE0": 5.1, "HISS": 4.5, "HSE06, relaxed": 5.7}, "range_in_decades": 1.2, "H's_rate_over_D's": 1.5}}, "notes": ["At the end, in r²SCAN, the highest filled level lies over the conduction edge or within 0.3 eV of it, so in a larger cell the band may take its electrons."]}, {"hop": "H moves among the metals", "saddles_on_the_way": 2, "H_moves_Å": [4.54], "film's_change": {"furthest_move": "Zn by 1.03 Å", "move_over_0.5_Å": "1 Zn, 2 O and 1 In", "bonds_broken": "2 Zn–O", "bonds_made": "1 Zn–O"}, "saddle": {"its_unstable_mode_moves_most": "H", "hydrogen": [{"nearest_O_Å": 2.497, "its_metals": "In at 1.93 Å (4 O), In at 2.31 Å (4 O)", "Bader_charge_e": -0.45}], "atoms_within_3.5_Å_of_the_moving_H_xyz": "H 0.00 0.00 0.00; In 0.05 -1.87 0.45; In 2.20 0.55 0.42; O 2.03 -1.46 -0.10; O 0.13 -1.42 2.47; O 2.06 2.13 -0.92; O -1.93 -2.43 0.97; O 2.37 0.46 2.53", "imaginary_wavenumber_cm⁻¹": 246}, "end": {"hydrogen_is": "H on metal", "hydrogen": [{"nearest_O_Å": 2.883, "its_metals": "In at 1.75 Å (4 O)", "Bader_charge_e": -0.38}]}, "end_over_the_start_eV": {"r²SCAN": 0.56, "HSE06": 0.57, "DD-PBE0": 0.6, "HISS": 0.61, "HSE06, relaxed": 0.57}, "barrier_eV": {"r²SCAN": 1.09, "HSE06": 1.19, "DD-PBE0": 1.25, "HISS": 1.32, "HSE06, relaxed": 1.18}, "barrier's_range_across_methods": {"eV": 0.23, "percent_of_their_mean": 19}, "zero-point_change_eV": -0.03, "rates": {"100 °C": {"prefactor_THz": 4.1, "log10_of_the_rate_per_second": {"r²SCAN": -2.2, "HSE06": -3.4, "DD-PBE0": -4.3, "HISS": -5.3, "HSE06, relaxed": -3.3}, "range_in_decades": 3.1, "H's_rate_over_D's": 1.6}, "250 °C": {"prefactor_THz": 3.1, "log10_of_the_rate_per_second": {"r²SCAN": 2.0, "HSE06": 1.1, "DD-PBE0": 0.4, "HISS": -0.3, "HSE06, relaxed": 1.1}, "range_in_decades": 2.2, "H's_rate_over_D's": 1.4}, "400 °C": {"prefactor_THz": 2.7, "log10_of_the_rate_per_second": {"r²SCAN": 4.2, "HSE06": 3.6, "DD-PBE0": 3.0, "HISS": 2.5, "HSE06, relaxed": 3.6}, "range_in_decades": 1.7, "H's_rate_over_D's": 1.4}}}]}], "note_on_the_runs": "A run of rough relaxations has up to four, with the time of all and the steps of the longest.", "run_times": ["rough r²SCAN relaxations of a search, in our DFT code, 15 runs (169 atoms): 161 to 745 s each on 8 vCPUs (AMD EPYC).", "rough r²SCAN bands, with their saddles and descents, in our DFT code, 54 runs (169 atoms): 222 to 2,646 s each on 8 vCPUs (AMD EPYC, Intel Xeon).", "rough r²SCAN relaxations of a search, in our DFT code, 3 runs (169 atoms): 210 to 514 s each on 4 vCPUs (AMD EPYC, Intel Xeon).", "r²SCAN saddle search and single point, in our DFT code, 5 runs (169 atoms): 256 to 344 s each on 8 vCPUs (AMD EPYC).", "single points in HSE06, DD-PBE0, HISS, with the search for lower states, in our DFT code, 4 runs (169 atoms): 42 to 65 s each on one H100.", "HSE06 saddle search and single point, in our DFT code, 2 runs (169 atoms): 44 to 51 s each on one H100.", "r²SCAN relaxation and single point, in our DFT code, 4 runs (169 atoms): 199 to 371 s each on 8 vCPUs (AMD EPYC, Intel Xeon).", "HSE06 relaxation and single point, in our DFT code, 3 runs (169 atoms): 24 to 36 s each on one H100.", "the whole cell's rough r²SCAN force constants, by finite differences, in our DFT code, 5 runs (169 atoms): 189 to 255 s each on one H100.", "single points in HSE06, DD-PBE0, HISS, with the search for lower states, in our DFT code, 4 runs (169 atoms): 45 to 117 s each on one H200.", "HSE06 saddle search and single point, in our DFT code, 2 runs (169 atoms): 35 to 44 s each on one H200.", "the whole cell's rough r²SCAN force constants, by finite differences, in our DFT code, 3 runs (169 atoms): 174 to 206 s each on one H200.", "HSE06 relaxation and single point, in our DFT code (169 atoms): 31 s on one H200.", "single points in r²SCAN, HSE06, DD-PBE0, HISS, with the search for lower states, in our DFT code, 3 runs (169 atoms): 46 to 62 s each on one H100."]}